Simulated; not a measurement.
{"property": "core-level binding energies and their shifts (XPS)", "surface": "hydroxylated MgO(111), with 13.1 bridging OH per nm²", "species": "HBr (hydrogen bromide), after a reaction on the surface. It is split into Br (with no bond to the surface) and H (bonded to the surface's O). Within the adsorbate 1 Br–H bond opened.", "structure_from": "r²SCAN+rVV10 in our DFT code relaxed it, after a search with a learned potential. That search was for the whole adsorbate and met this product on the way, so other products may lie lower, and the barrier to it wasn't calculated. In that functional it lies at -1.28 eV from the clean slab and the free adsorbate.", "series": ["Core levels of the products of the adsorption of the hydrogen halides on hydroxylated MgO(111), with 13.1 bridging OH per nm², changing the halogen", "Core levels of the products of the adsorption of HBr on hydroxylated crystalline oxides, changing the oxide"], "slab": "The slab was cut from the bulk crystal, with 3 layers of Mg, of which the lowest is held. Both its outer planes are of OH. Here its cell has 25 H, 48 O, 36 Mg and Br in all, on 0.91 nm², which makes 1.09 of the added species per nm².", "definition": "A binding energy is the energy that takes one electron out of that atom's core shell, with the other electrons relaxed and the nuclei held, as in the main line of an X-ray photoelectron spectrum (XPS). It counts from the clean face's vacuum level, with the substrate's own lines held where they are on the clean face, as spectra are aligned in practice. A measured spectrum counts from the sample's Fermi level, and so lies several eV lower, so it's the distances between the lines here, the substrate's included, that compare with one. A shift is this line less the other, so that a positive one is a higher binding energy. Its initial-state part is the change in the depth of the shell's Kohn–Sham level without a hole, and its final-state part is the rest, which is negative where the hole is better screened. Satellites, multiplets and vibrations are left out.", "method": "Plane-wave PAW DFT in VASP 6.6.1, in r²SCAN, HSE06 and PBEsol, all on that one structure, with a cutoff of 450 eV, real-space projectors, Gaussian smearing of 0.05 eV, the Γ point, and the Coulomb kernel cut off across the vacuum. The PAW files are H, O, Mg_GW and Br_GW. Each energy is the difference of two self-consistent total energies, with and without the hole (ΔSCF). The hole is spherical and has no spin, and the rest of the core is frozen. The runs have no spin. The electron leaves the slab. Our own classical correction turns the thin slab, with a hole in every cell, into a thick solid with one hole. It treats the hole as a charge in a layered dielectric (after Komsa and Pasquarello, Phys. Rev. Lett. 110, 095505, 2013), whose permittivity is the slab's own answer to a field in r²SCAN. With a hole the bands' fillings are held, with few or no empty bands, so VASP's warnings of too few bands and of their order are expected. The energy is minimised until a step gains under 3 meV, or for at most 16 steps (twice, if those still gain over 30), in PBEsol from the ground state's orbitals, and then in each other functional from the last one's. That aims at the state which grows out of the ground state, though where the hole pulls an empty level down, electrons can drift into it. Charges are Bader's, from critic2, and count the hole's own. They're only a rough guide to a shift, since a hole makes its atom's basin swell, and the border between two atoms of one element moves easily. So a species' gain of Bader electrons overstates what the hole draws from the slab, most of all where its atom is bonded to the surface. A bond here is a distance within about 0.4 Å of the sum of two covalent radii.", "scale": "The calculation gives only differences, so each functional is made to match one measured line of each element, which no shift depends on: Br 3d5/2 at 77.36 eV in HBr gas (as given by Beach, 1985); O 1s at 539.9 eV in H2O gas (as given by Ozaki et al., 2016); Mg 2p3/2 at 49.5 eV from the Fermi level in magnesium (as given by the X-Ray Data Booklet), with HSE06 made to match r²SCAN on MgCp2 gas instead. ", "known_errors": "Our lab check was on OH, water and small molecules on oxides, half of them on TiO₂. r²SCAN missed 14 measured shifts between two lines of one element in one sample by 0.30 eV on average, or 11% of their mean size (HSE06 by 0.31 eV and PBEsol by 0.29 eV), and by 1.1 at most, and had the right sign in 14 of the 14 of 0.2 eV or more. It missed 4 distances between lines of unlike elements by 0.34 eV on average, or 0.16% (HSE06 by 0.26 eV and PBEsol by 0.53 eV), and by 0.5 at most. That met our own marks. It had no case like this one, with such a species on this sort of substrate, so these values' errors may be larger. The scale of Mg is set in a metallic crystal, and carries over to other materials less well. On such scales r²SCAN's binding energies of gases were off from measurements by -0.1 to +0.1 eV for Sn, -1.2 to -0.3 eV for Ti, -1.1 to -0.3 eV for Cr, +0.3 to +0.4 eV for Fe and +0.2 to +0.9 eV for Co (at most 0.3%), and no other element was tested. A distance between such a line and another element's has that error too, and shifts between like compounds should be surer. On the molecules by which we chose the PAW files, r²SCAN's shifts differed on average from those of all-electron PySCF, whose whole core relaxes, by 0.08 eV for Br (3%; 4 molecules; 0.01 eV in the final-state part alone), 0.03 eV for O (2%; 8 molecules; 0.05 eV in the final-state part alone) and 0.29 eV for Mg (12%; 4 molecules; 0.07 eV in the final-state part alone). In tests on a few insulators and semiconductors, a line moved by 0.03 eV on average and 0.16 at most with the holes twice as far apart, at the same coverage (21 holes, in PBEsol); by 0.03 eV on average and 0.10 at most with a thicker slab (9 holes, in PBEsol); by 0.01 eV on average and 0.08 at most with a finer k-mesh (15 holes, in PBEsol); by 0.03 eV on average and 0.13 at most with a cutoff of 600 eV and exact projectors (9 holes, in r²SCAN). Between our thin slabs of one compound, the distance of the substrate's own lines from each other varies by up to about 0.4 eV (0.7 in SrTiO₃). No shift of a surface species from a free molecule was checked against measurements, and such a one also has the error of the face's vacuum level. The lines are for this coverage, and include the field of the species in the other cells. In three PBEsol tests outside metals, a quarter of the coverage moved a line by 0.14 to 0.37 eV, or 14 to 27% of the species' change to the vacuum level. A line also depends on its structure: bonds 0.02 Å shorter moved one molecule's Hf 4f by 0.22 eV.", "substrate": {"about": "Its own lines are of a hole on one atom near the clean slab's middle, which is only 3 Å under its outermost atoms, moved by their initial-state shifts to the mean of that element's atoms there.", "binding_energy_eV": {"Mg 2p3/2": {"r²SCAN": 51.51, "HSE06": 51.55, "PBEsol": 51.35}, "O 1s": {"r²SCAN": 532.23, "HSE06": 532.09, "PBEsol": 532.36}}, "electronic_permittivity_in_the_slab's_middle_in_r²SCAN": 2.9, "change_of_the_vacuum_level_from_the_clean_face's_in_r²SCAN_eV": 2.56}, "lines": [{"line": "Br 3d5/2", "atom": "Br1", "which_is": "Br (which has no bond to the surface)", "atoms_like_it_with_itself": 1, "hydrogen_bonds": ["accepted from O, 2.44 Å from the H", "accepted from O, 1.99 Å from the H", "accepted from O, 2.44 Å from the H"], "height_over_the_clean_face's_outermost_heavy_atom_ang": 2.8, "binding_energy_eV": {"r²SCAN": 70.77, "HSE06": 70.69, "PBEsol": 70.9}, "shifts": [{"from": "free HBr's Br bonded to H", "eV": {"r²SCAN": -6.59, "HSE06": -6.67, "PBEsol": -6.46}, "initial-state_part_in_r²SCAN_eV": -4.72, "final-state_part_in_r²SCAN_eV": -1.87}], "in_r²SCAN": {"bader_charge_without_and_with_the_hole_e": [-0.76, 0.07], "species'_gain_of_bader_electrons_with_the_hole": 0.17, "correction_for_the_hole's_images_already_included_eV": 3.53}}, {"line": "O 1s", "atom": "O2", "which_is": "surface O bonded to 2 H and 3 Mg", "atoms_like_it_with_itself": 1, "bond_lengths_ang": {"H": [0.98, 1.03], "Mg": [2.18, 2.18, 2.37]}, "hydrogen_bonds": ["donated to O, 2.12 Å from the H", "donated to O, 2.16 Å from the H", "donated to Br, 1.99 Å from the H"], "height_over_the_clean_face's_outermost_heavy_atom_ang": 0.2, "binding_energy_eV": {"r²SCAN": 536.16, "HSE06": 536.06, "PBEsol": 536.03}, "shifts": [{"from": "the substrate's own line", "eV": {"r²SCAN": 3.93, "HSE06": 3.97, "PBEsol": 3.66}, "initial-state_part_in_r²SCAN_eV": 3.2, "final-state_part_in_r²SCAN_eV": 0.73}], "in_r²SCAN": {"bader_charge_without_and_with_the_hole_e": [-1.45, -0.92], "correction_for_the_hole's_images_already_included_eV": 3.2}}], "agreement_of_the_functionals": {"shifts_whose_sign_they_agree_on": 2, "shifts_whose_sign_they_disagree_on": 0, "their_mean_span": "0.26 eV, or 5% of the shifts' mean size"}, "clean_face's_top_atoms'_binding_energies_in_r²SCAN_eV": ["O bonded to H and 3 Mg, 0.0 Å deep: 534.41", "O bonded to 6 Mg, 2.3 Å deep: 532.23"], "structure": {"about": "In Å, with z along the outward normal. The atoms with lines are numbered, and the rest of the species and the slab's nearest atoms follow.", "cell_ang": [[10.276, 0.0, 0.0], [-5.138, 8.899, 0.0], [0.0, 0.0, 21.0]], "atoms": ["Br1 0.00 0.00 0.00", "O2 -0.84 1.45 -2.52", "H -1.27 2.25 -2.17", "H -0.54 0.93 -1.68", "Mg 0.15 2.83 -3.89", "Mg -2.53 1.28 -3.88", "Mg 0.12 -0.21 -3.92", "H 1.57 -0.16 -1.85", "H -0.64 -1.44 -1.85", "O -0.76 4.22 -2.75", "O -3.28 2.77 -2.75", "O -1.61 2.79 -5.01", "H -3.20 -0.16 -1.83", "H 1.74 2.70 -1.83", "O 1.80 2.79 -2.78", "O -3.32 -0.16 -2.78", "H -3.50 2.77 -1.82", "O 1.76 -0.14 -2.80", "O -0.76 -1.60 -2.80", "H -0.64 4.43 -1.82", "O -1.61 -0.15 -5.05", "O 0.93 1.32 -5.05", "Mg -2.49 4.30 -3.80"]}, "run_times": ["the ground state of a slab in VASP, in PBEsol and then r²SCAN and then HSE06, with its answer to a field (110 atoms): 512 s on 16 vCPUs (Intel Xeon).", "a core hole of a slab in VASP, in PBEsol and then r²SCAN and then HSE06, 2 runs (110 atoms): 229 to 239 s each on 16 vCPUs (Intel Xeon)."]}